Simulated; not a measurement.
{"formula": "Mn3Ga", "space_group": "P6_3/mmc", "property": "vacancy", "of": {"defect": "Mn vacancy", "charge": 0}, "method": {"name": "r²SCAN supercell, relaxed in a fixed cell", "program": "dft", "known_error": "In 25 pure metals the vacancy's energy was 0.3 eV from the measured one on average and up to 1.1 eV off; no alloy or metallic compound was checked, and of magnetic compounds only two oxides, whose O vacancies were 0.3 and 0.9 eV too high."}, "notes": ["It is in a ferrimagnetic supercell of 48 atoms that repeats every 9.3 Å.", "In the compound the chemical potential of Mn is at most its element's, and wherever it is lower, the vacancy costs less by as much.", "The remaining notes are on the crystal's structure and ground state.", "A real form can lie above another if it is made at high pressure or temperature. DFT can also misrank two forms, as r²SCAN puts rutile above anatase, and hcp Co above bcc.", "r²SCAN can give a metal moments that are too large, or that the real one lacks, and can choose the wrong order.", "r²SCAN's large moments on Mn made several metals' volumes over 5% too large in our tests."], "caution": "The crystal's structure or ground state is in some doubt; see the notes after the results.", "values": {"formation_energy_with_its_atom_put_in_its_element_eV": 1.04, "the_same_with_no_atom_moved_eV": 1.12, "element_as": "antiferromagnetic δ-Mn (space group Im-3m, lower in r²SCAN than its usual form)", "change_of_net_moment_muB": -4.2}, "structure": {"cell": {"a": 5.526, "c": 4.393}, "sites": [["Mn", "6h", 0.8334, 0.6668, 0.25], ["Ga", "2c", "1/3", "2/3", 0.25]], "relaxed_in": "r²SCAN", "starting_structure": "a calculated one from the Materials Project"}, "ground_state": {"method": "r²SCAN", "program": "dft", "energy_above_hull_meV_per_atom": 19, "magnetic_order": "ferrimagnetic"}, "notes_on_the_results": {"notes": ["A magnetic order or a slight distortion makes its Mn atoms unlike, and this is the cheapest that was calculated.", "Relaxing moves the nearest atoms: 8 Mn by 0.04 Å inwards on average; 4 Ga by 0.03 Å inwards on average.", "A learned potential (PET-OMat) gave DFT its first guesses, and found no other low minimum by pushing the atoms around this vacancy. Also relaxed: another Mn, 0.40 eV higher (its largest move is Mn's 0.10 Å). That comparison is only on the relaxation's coarser k-points.", "The remaining notes are on the crystal's structure and ground state.", "The crystal lies 19 meV per atom above another structure of this formula, one from the Materials Project in space group I4/mmm.", "A non-collinear magnetic order, of which none was calculated, is likely to be lower.", "In its magnetic order, a distortion strains the crystal by up to 2.4% and shifts atoms by up to 0.09 Å, which is averaged out in the structure that is given."]}, "run_times": {"this_property": ["The learned potential PET-OMat, relaxations of a supercell with a vacancy (47 atoms, 2 defect positions): 31 s on 16 vCPUs (Intel Xeon).", "r²SCAN relaxation in a fixed cell (47 atoms, 3×3×3 k-mesh, spin-polarised, 5 steps): 6 s on one H100 GPU.", "r²SCAN relaxation in a fixed cell, 2 runs (3×3×3 k-mesh, spin-polarised): 84 s (48 atoms, 4 steps) and 2.0 min (47 atoms, 5 steps) on 16 vCPUs.", "r²SCAN single point, 2 runs (8 atoms, spin-polarised): 8 s (162 k-points) and 47 s (1,152 k-points) on 4 vCPUs (AMD EPYC 9R45).", "r²SCAN single point, 2 runs (47 atoms, 3×3×3 k-mesh, spin-polarised): 50 to 93 s each on 16 vCPUs (AMD EPYC).", "r²SCAN single point (47 atoms, 192 k-points, spin-polarised): 5.0 min on 32 vCPUs (AMD EPYC).", "Together these used 4.4 vCPU-hours and 6 s of an H100.", "Its runs, timed or not, include those on the perfect crystal, but not any shared ones behind its element's energy."]}}